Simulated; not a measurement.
{"formula": "Zn2CrF6", "space_group": "P2_1/c", "property": "effective masses", "method": {"name": "r²SCAN+U without spin–orbit coupling or phonons, as the bare bands' conductivity masses, averaged over each edge's carriers at 300 K", "program": "The DFT code and BoltzTraP2 26.3.1"}, "notes": ["A carrier's mass is the harmonic mean over directions.", "The distance to the next band is the least at one k-point, among the states within 0.1 eV of the edge.", "A density-of-states mass is that of one band with both spins which would hold as many carriers.", "The moments are held in their order, which a real crystal may have lost at 300 K. Another order, even of nearly the same energy, can halve or double a heavy mass.", "Values are capped at 50 mₑ. A heavier mass is only rough, and the interpolation's noise can make it far too light.", "These masses can depend strongly on the U, and with the same U two codes differed by a quarter in one of our tests. Real carriers in such a crystal may hop as small polarons, which are left out.", "Coordinates of k are in the reciprocal axes of the conventional cell.", "The remaining notes are on the crystal's structure and ground state.", "In our tests on five chlorides and bromides, the gap in r²SCAN with a U was up to 1.5 eV too narrow. We have tested no fluoride, whose gap may be several eV too narrow.", "r²SCAN+U can choose the wrong magnetic order, or give one to a crystal that really has none."], "caution": "Some of these results are doubtful; see the notes after them.", "values": {"electron_mass_mₑ": 0.6, "electron_masses_by_direction_mₑ": {"at 19° from c": 0.52, "at 19° from the normal to the bc plane": 0.64, "along b": 0.65}, "electron_density_of_states_mass_mₑ": 0.39, "effective_density_of_conduction_states_at_300_K_per_cm3": 6.2e+18, "conduction_bottom_at": "Γ", "distance_to_the_next_conduction_band_of_its_spin_eV": 1.06, "distance_to_the_conduction_bottom_of_the_other_spin_eV": 0.07, "hole_mass_mₑ": 28, "hole_masses_by_direction_mₑ": {"at 26° from [101]": 12, "along b": "over 50", "at 12° from [10−1]": "over 50"}, "hole_density_of_states_mass_mₑ": 15, "effective_density_of_valence_states_at_300_K_per_cm3": 1.4e+21, "valence_top_at": "zone-boundary point k = (0.5, 0, 0)", "distance_to_the_next_valence_band_of_its_spin_eV": 0.0, "distance_to_the_valence_top_of_the_other_spin_eV": "over 3"}, "structure": {"cell": {"a": 5.359, "b": 4.705, "c": 10.171, "beta": 118.19}, "sites": [["Zn", "4e", 0.3223, 0.0329, 0.8145], ["Cr", "2a", 0, 0, 0], ["F", "4e", 0.0043, 0.2079, 0.1752], ["F", "4e", 0.3337, 0.1901, 0.0047], ["F", "4e", 0.3623, 0.7227, 0.1754]], "relaxed_in": "r²SCAN+U (U = 1 eV on Cr)", "starting_structure": "a calculated one from the Alexandria database"}, "ground_state": {"method": "r²SCAN+U", "program": "dft", "energy_above_hull_meV_per_atom": 80, "magnetic_order": "ferromagnetic", "kind_of_order_is_decided_in_this_method": false}, "notes_on_the_results": {"notes": ["Holes, whose edge lies at the zone-boundary point k = (0.5, 0, 0): 12.4 mₑ at 26° from [101], 55 along b and 130 at 12° from [10−1], with a harmonic mean of 28.1. Their density-of-states mass, that of one band with both spins which would hold as many carriers as all their valleys do, is 14.7 mₑ. At the edge's own wavevector, the next band of its spin lies 0.17 eV lower. Among the states within 0.1 eV of the edge, that vertical distance falls to zero. The other spin's edge lies about 3.81 eV lower.", "The gap of these bands, 1.12 eV, is well under HSE06's, 2.56, but HSE06 can overstate the gaps of such compounds, so either may be the nearer.", "The remaining notes are on the crystal's structure and ground state.", "The magnetic order is undecided, since the lowest states are too close to rank with confidence.", "The gap depends on the order: in r²SCAN+U and on the same k-points, another state, with opposed spins and no net moment, has a gap that is 0.06 eV wider."], "on_the_method": {"known_error": "We have no test on magnets or on bands as narrow as its holes', whose masses depend strongly on the functional and the U, and whose real carriers often hop as small polarons."}}, "run_times": {"this_property": ["r²SCAN+U single point with band energies, 5 runs (18 atoms, 196 k-points, spin-polarised): from 19 s (bands at 76 k-points) to 51 s (bands at 320 k-points) on 16 vCPUs (AMD EPYC), summing to 2.6 min.", "BoltzTraP2, band interpolation and Boltzmann transport (18 atoms, 4 bands, 410 irreducible k-points): 6 s on 4 vCPUs (AMD EPYC).", "Together these used 41 vCPU-minutes."]}}